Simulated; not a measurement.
{"formula": "AlN0.967As0.033", "space_group": "P6_3mc", "property": "random alloy", "of": {"alloy": "AlN1-xAsx", "x": 0.033}, "method": {"name": "r²SCAN on a special quasirandom cell of 120 atoms, at 0 K and without the entropy of mixing; the gap is HSE06's without spin–orbit coupling, self-consistent on one k-point, plus what a dense mesh adds in the end members, and with degenerate band edges averaged", "program": "The DFT code, and icet 4.0 for the arrangement", "known_error": "In our tests on 14 alloys of tetrahedral semiconductors, the gap (with spin–orbit coupling, where that was calculated) was on average 0.2 eV narrower than the measured one (mostly at low temperature)."}, "notes": ["In our tests two codes' mixing energies differed by up to 1.3 meV per atom, which here would be 0.08 eV in the interaction parameter.", "The cell holds only 2 As atoms, so it is a rough stand-in for a random alloy.", "The distances are means over each shared site's 4 nearest atoms."], "caution": "Some of these results are doubtful; see the notes after them.", "structure": {"cell": {"a": 3.136, "c": 5.029}, "sites": [["Al", "2b", "1/3", "2/3", 0], [{"N": 0.967, "As": 0.033}, "2b", "1/3", "2/3", 0.3814]], "relaxed_in": "r²SCAN", "starting_structure": "one between the relaxed AlN and AlAs, both begun in the structure of AlN, which is a measured one from the Crystallography Open Database"}, "values": {"band_gap_eV": 4.29, "band_gap_with_spin_orbit_eV": 4.28, "gap_type": null, "bowing_at_this_x_eV": null, "end_members_gaps_in_this_structure_eV": {"AlN": 5.6, "AlAs": 2.4}, "mixing_energy_meV_per_atom": 56.8, "interaction_parameter_eV_per_shared_site": 3.523, "formation_energy_eV_per_atom": -1.54, "density_g_per_cm3": 3.34, "volume_Å3_per_atom": 10.71, "volume_above_vegards_law_percent": -0.1, "mean_nearest_neighbour_distances_Å": {"Al–N": 1.9, "Al–As": 2.25}}, "ground_state": {"method": "r²SCAN", "program": "dft", "energy_above_hull_meV_per_atom": 57}, "notes_on_the_results": {"notes": ["The valence top has only 16% of its weight at Γ. So the gap is neither direct nor indirect, and may be that of an impurity level within AlN's gap.", "The bowing has no value, since a band edge is unlike the end members'. Taken as they stand, the gaps would give 37.42 eV.", "That figure is of the gap at Γ, which is 5.60 eV in AlN and 2.52 in AlAs.", "The structure is the supercell's average, in AlN's symmetry, and the atoms lie up to 0.41 Å from its sites. A learned potential took the relaxation's first steps, and DFT finished it.", "The formation energy is relative to fcc Al, N₂ molecules and black As (not its usual form)."]}, "run_times": {"this_property": ["r²SCAN single point, 3 runs (4 atoms): from 4 s (320 k-points, spin-polarised) to 5 s (1,152 k-points) on 4 vCPUs (Intel Xeon), summing to 13 s.", "r²SCAN relaxation (4 atoms, 320 k-points, 5 steps): 5 s on 4 vCPUs (Intel Xeon).", "r²SCAN single point with band energies, 2 runs (4 atoms, 320 k-points): 6 s (bands at 129 k-points) and 6 s (bands at 3 k-points) on 4 vCPUs (Intel Xeon).", "The learned potential PET-MAD, first guess at the structure, which DFT may not use (4 atoms): 17 s on 4 vCPUs (AMD EPYC).", "r²SCAN single point, 3 runs (4 atoms): from 5 s (486 k-points) to 16 s (240 k-points) on 4 vCPUs (Intel Xeon), summing to 29 s.", "r²SCAN relaxation (4 atoms, 144 k-points, 4 steps): 8 s on 4 vCPUs (Intel Xeon).", "r²SCAN relaxation (120 atoms, 2×2×2 k-mesh, 4 steps): 27 s on 16 vCPUs (AMD EPYC).", "r²SCAN single point with band energies, 4 runs (4 atoms): from 4 s (144 k-points, bands at 17 k-points) to 8 s (30 k-points, bands at 4 k-points) on 4 vCPUs (Intel Xeon), summing to 25 s.", "r²SCAN single point with band energies (120 atoms, 1 k-point, bands at 1 k-point): 18 s on 16 vCPUs (Intel Xeon).", "The learned potential PET-MAD, relaxations of the shaken end members, with the choice of their supercell (120 atoms): 41 s on 4 vCPUs (Intel Xeon).", "HSE06 single point with band energies, 4 runs (4 atoms, bands at 4 k-points): from 7 s (30 k-points) to 14 s (144 k-points) on 16 vCPUs, summing to 38 s.", "icet and the learned potential PET-MAD, search for a special quasirandom structure, and its relaxation to start DFT from (120 atoms): 40 s on 4 vCPUs (Intel Xeon).", "r²SCAN+SOC single point with band energies, 2 runs (4 atoms, 30 k-points, bands at 4 k-points): 8 to 16 s each on 4 vCPUs (Intel Xeon).", "r²SCAN+SOC single point with band energies (120 atoms, 1 k-point, bands at 1 k-point): 36 s on 16 vCPUs (Intel Xeon).", "HSE06 single point with unfolded bands (120 atoms, 1 k-point, bands at 1 k-point): 4.2 min on 16 vCPUs (AMD EPYC).", "Together these used 1.9 vCPU-hours.", "Its runs, timed or not, include those on its pure end members."]}}